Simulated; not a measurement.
{"formula": "LiI", "space_group": "Fm-3m", "property": "the elastic constants, and the bulk, shear and Young's moduli", "method": {"name": "small strains, starting from the crystal as relaxed in RPBE", "program": "our DFT code", "run_in": "RPBE", "as_run": ["Our DFT code strained the relaxed crystal, in RPBE."], "in_general": "The cell is strained slightly along each independent direction, its atoms are relaxed, and the elastic constants are read from the stresses, in the ground state's own method and magnetic order. The moduli are Hill's means for a dense polycrystal at 0 K. They say how a perfect crystal gives at first, and nothing of when it yields or breaks. Our DFT code, VASP or ABINIT gives the forces and stresses, and our own scripts fit the constants to them. Outside our DFT code they also relax the atoms, and they correct VASP's stress for its cutoff."}, "notes": ["Our DFT code strained the relaxed crystal, in RPBE."], "values": {"bulk_modulus_in_GPa": 17, "shear_modulus_in_GPa": 10, "Young's_modulus_in_GPa": 25}, "structure": {"cell": {"a": 6.143}, "sites": [["Li", "4a", 0, 0, 0], ["I", "4b", 0.5, 0.5, 0.5]], "relaxed_in": "RPBE", "starting_structure": "a measured one from the Crystallography Open Database"}, "notes_on_the_results": {"notes": ["Elastic constants in GPa (atoms relaxed under strains of about 1%): C₁₁ = 25.3, C₁₂ = 12.5, C₄₄ = 13.3.", "A polycrystal, by Hill's mean: bulk modulus 16.8 GPa, shear modulus 9.9 GPa, Young's modulus 24.9 GPa, Poisson's ratio 0.25."]}, "run_times": {"this_calculation": ["Our DFT code, RPBE relaxation in a fixed cell for the elastic constants, 2 runs (2 atoms, 7×7×7 k-mesh, 1 step): 1 to 2 s each on 4 vCPUs (Intel Xeon)."]}}